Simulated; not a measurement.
{"formula": "B4C", "space_group": "R-3m", "property": "an insulator's quasiparticle gap, as photoemission measures it", "method": {"name": "G₀W₀, starting from the crystal as relaxed in r²SCAN", "program": "dft", "settings": {"start": "r²SCAN"}, "as_run": ["G₀W₀ from r²SCAN, by the DFT code, on the structure that r²SCAN relaxed in the DFT code, with the screening's full dependence on frequency and without spin–orbit coupling or phonons."], "by_quantity": ["band gap, least direct gap: G₀W₀ from r²SCAN"], "in_general": "One step of many-body perturbation theory corrects a starting functional's band edges for screened exchange and correlation. Excitons, phonons and spin–orbit coupling, which usually lower absorption edges, are left out. Started from r²SCAN it averaged 0.1 eV above 24 simple solids' measured gaps, and started from HSE06 0.3, scattering by 0.2. From r²SCAN, shallow filled d levels left gaps too narrow, by 1.4 eV in CuCl and 0.5 in ZnO, probably partly because our basis is incomplete. The DFT code calculates the quasiparticle levels. Our own scripts extrapolate them in plane waves and k-points, interpolate the corrections onto the crystal's denser bands, and for heavy atoms may estimate spin–orbit coupling from its effect in r²SCAN.", "caveats": ["This is the ideal B₁₂(CCC) structure that was first published. Real boron carbide has mostly B₁₁C icosahedra and C–B–C chains, and a model of that is calculated apart."]}, "notes": ["G₀W₀ from r²SCAN, by the DFT code, on the structure that r²SCAN relaxed in the DFT code, with the screening's full dependence on frequency and without spin–orbit coupling or phonons."], "caution": "Some of these results are doubtful; see the notes after them.", "values": {"band_gap_by_G₀W₀_from_r²SCAN_in_eV": 2.64, "least_direct_gap_by_G₀W₀_from_r²SCAN_in_eV": 2.68, "excess_of_the_least_direct_gap_over_the_band_gap_by_G₀W₀_from_r²SCAN_in_eV": 0.04}, "structure": {"cell": {"a": 5.632, "c": 12.076}, "sites": [["B", "18h", 0.1079, 0.8921, 0.3861], ["B", "18h", 0.166, 0.834, 0.1404], ["C", "3a", 0, 0, 0], ["C", "6c", 0, 0, 0.1098]], "relaxed_in": "r²SCAN", "starting_structure": "a calculated one from the Materials Project"}, "notes_on_the_results": {"notes": ["Band gap by G₀W₀: 2.64 eV, indirect, from a point near k = (0.33, 0, 0.29) to a point near k = (0.54, 0, 0.17). At their nearest, the two edges' k-points lie 0.28 Å⁻¹ apart. The least direct gap is 2.68 eV, at the zone-boundary point k = (0.5, 0, 0.5). Other k-points, in another valley or along a flat band, lie so near an edge in energy that whether the gap is direct is too close to tell. Taken at face value, the valence band is 0.04 eV lower at a point near k = (0.12, 0, 0.12) than at a point near k = (0.33, 0, 0.29). Here k is in the reciprocal axes of the conventional cell.", "In r²SCAN, G₀W₀'s two edge states lie 1.79 eV apart. With bare exact exchange in place of r²SCAN's exchange and correlation they would lie 8.9 eV apart, so screening takes back 6.3 eV. The quasiparticles' weights Z are 0.79 at the top and 0.78 at the bottom.", "Convergence: 64 k-points, with the screening and the empty bands cut off at 100 eV, give an unconverged 2.68 eV. Extrapolating the mesh, from 27 and 64 points, changes that by −0.01 eV. Extrapolating the basis, by runs with harder PAW files and cutoffs of up to 400 eV on a coarser mesh, and by a remainder that is fitted to higher cutoffs in small cells, changes it by −0.02 eV. An edge lies between the mesh's points, where the correction is interpolated. The numerical error is about ±0.06 eV, mostly from the basis."], "on_the_method": {"caveats": ["An edge lies between the mesh's points, where the correction is interpolated. The numerical error is about ±0.06 eV, mostly from the basis."], "uncertainty_of_the_calculation": {"band gap": "0.06 eV"}}}, "run_times": {"this_calculation": ["G₀W₀@r²SCAN quasiparticle energies with their ground state, 6 runs (15 atoms): from 5 s (4 k-points, 275 bands, 100 eV screening cutoff) to 3.5 min (4 k-points, 2,033 bands, 400 eV screening cutoff) on 4 vCPUs (Intel Xeon), summing to 8.0 min.", "r²SCAN single point with band energies (15 atoms, 80 k-points, bands at 5 k-points): 4 s on 4 vCPUs (Intel Xeon).", "Together these used 32 vCPU-minutes."]}}